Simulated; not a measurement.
{"formula": "Ba5Cr5O14", "space_group": "C2/m", "property": "lattice thermal conductivity", "of": {"temperature_K": 300}, "method": {"name": "harmonic phonons by finite displacements in r²SCAN+U", "program": "Our DFT code for the forces and phonopy 4.13 for the interpolation, with our own scripts for the force constants and sums", "known_error": "In our tests of r²SCAN, 11 of 136 crystals with a measured structure had an imaginary mode, and in 7 crystals whose lowest mode was at 20i to 73i cm⁻¹, VASP's lay within 9 cm⁻¹ of it."}, "notes": ["The remaining notes are on the crystal's structure and ground state.", "In our tests on oxides, the gap in r²SCAN with a U missed measured ones by 0.5 eV on average, and was about as often too wide as too narrow.", "r²SCAN+U can choose the wrong magnetic order, or give one to a crystal that really has none.", "With a U, an order of the d orbitals can distort a crystal far more than it really does."], "caution": "Some of these results are doubtful; see the notes after them.", "structure": {"cell": {"a": 9.958, "b": 5.726, "c": 11.945, "beta": 90.3}, "sites": [["Ba", "2a", 0, 0, 0], ["Ba", "4i", 0.332, 0, 0.5781], ["Ba", "4i", 0.3346, 0, 0.2304], ["Cr", "2c", 0, 0, 0.5], ["Cr", "4i", 0.0038, 0, 0.2899], ["Cr", "4i", 0.332, 0, 0.8665], ["O", "4i", 0.1529, 0, 0.3972], ["O", "4i", 0.1658, 0, 0.8064], ["O", "4i", 0.3324, 0, 0.008], ["O", "8j", 0.0723, 0.2241, 0.6004], ["O", "8j", 0.0842, 0.2498, 0.1918]], "relaxed_in": "r²SCAN+U (U = 1 eV on Cr)", "starting_structure": "a calculated one from the Materials Project"}, "values": {"conductivity_W_per_m_K": null}, "ground_state": {"method": "r²SCAN+U", "program": "our DFT code", "energy_above_hull_meV_per_atom": 0, "magnetic_order": "ferrimagnetic"}, "notes_on_the_results": {"notes": ["No conductivity was calculated, since the Boltzmann equation needs every phonon to be real.", "With so small a gap the electrons are smeared by 0.15 eV, as a metal's are, which can put some of them across it.", "There are imaginary modes at 2 of the 6 wavevectors that were calculated. The lowest calculated mode is 29i cm⁻¹ at Γ. It has 63% of its kinetic energy on Ba and 36% on O, and moves the atoms mostly along a. O moves furthest. So the crystal would distort at 0 K, unless zero-point motion prevents it. Heat can make such a structure stable, which harmonic phonons can't show.", "Its d or f orbitals are ordered, and how its modes split depends on which of their states the search found.", "The remaining notes are on the crystal's structure and ground state.", "The crystal's structure is within 0.1 Å of space group P-3m1.", "The crystal's relaxation began in space group P-3m1 with 24 atoms in the primitive cell, and didn't keep that symmetry."]}, "run_times": {"this_property": ["Our DFT code, r²SCAN+U single point, 266 runs (spin-polarised): from 44 s (24 atoms, 128 k-points) to 14 min (48 atoms, 192 k-points) on 16 vCPUs, summing to 18 h.", "phonopy, phonon spectrum and thermal properties from given force constants (24 atoms): 2 s on 4 vCPUs (AMD EPYC).", "phonopy, phonon density of states from given force constants (24 atoms): 2 s on 4 vCPUs (AMD EPYC).", "Together these used 290 vCPU-hours."]}}